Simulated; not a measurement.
{"material": "amorphous Al₄₄Ti₃₃Si₁₇La₆ oxide", "nominal_atomic_percent": {"Al": 16.0, "La": 2.18, "O": 63.64, "Si": 6.18, "Ti": 12.0}, "how_its_cells_were_made": "The learned potential PET-MAD-S 1.6 cooled 6 melts of about 100 atoms (starting temperature 3000 to 3700 K) at 67 to 81 K/ps, with its pressure corrected to DFT's, to 45% of their starting temperature, and then to 300 K in a few ps. VASP, in r²SCAN+rVV10 without spin, then relaxed each glass's atoms and volume at 0 K. Springs kept the hot anions from pairing. So fast a quench leaves more disorder than a real glass has, and the composition may really crystallise or unmix.", "cell": "Number 3 of 6. One cell's values scatter about the glass's.", "atoms_in_the_cell": {"Al": 16, "La": 2, "O": 63, "Si": 6, "Ti": 12}, "structure": {"method": "A learned potential's quench, last relaxed in r²SCAN+rVV10 by our DFT code.", "cubic_cell_side_angstrom": 10.514, "positions_angstrom": {"Al": [[3.52, 8.11, 4.19], [10.32, 5.15, 6.89], [0.26, 4.5, 9.94], [0.68, 3.94, 2.21], [2.13, 0.34, 3.8], [3.04, 5.5, 6.23], [0.19, 0.13, 9.31], [4.82, 7.4, 7.1], [7.03, 8.22, 10.44], [3.12, 3.1, 4.19], [6.29, 0.57, 0.11], [1.75, 7.16, 1.61], [3.83, 0.47, 5.88], [0.55, 7.62, 4.41], [8.56, 9.94, 1.24], [9.28, 1.93, 0.81]], "La": [[5.84, 4.91, 4.18], [1.64, 2.51, 7.54]], "O": [[1.36, 9.46, 8.49], [9.97, 0.26, 0.43], [8.92, 1.24, 5.01], [7.12, 7.61, 4.28], [6.84, 9.74, 9.55], [7.61, 5.68, 1.7], [3.12, 0.5, 7.46], [2.7, 1.59, 5.04], [7.68, 0.54, 7.17], [3.4, 9.8, 4.64], [6.73, 9.29, 1.5], [9.7, 5.84, 10.48], [6.09, 6.12, 7.03], [4.84, 8.14, 2.96], [6.1, 8.73, 6.91], [5.75, 1.63, 9.29], [3.6, 10.1, 9.94], [0.48, 10.44, 4.0], [8.58, 2.43, 9.69], [7.14, 3.0, 7.18], [1.14, 8.58, 5.77], [1.58, 1.28, 9.74], [0.03, 3.27, 0.69], [9.63, 7.3, 3.37], [3.29, 7.37, 0.96], [0.74, 8.05, 0.49], [9.58, 1.91, 2.72], [4.93, 5.63, 2.21], [7.12, 2.84, 4.45], [4.52, 5.02, 10.16], [8.07, 5.15, 4.66], [8.64, 9.9, 3.05], [8.69, 8.2, 0.64], [6.08, 3.39, 1.19], [9.77, 3.55, 5.93], [9.54, 9.22, 8.76], [3.64, 5.97, 7.84], [1.94, 4.59, 9.46], [1.67, 3.29, 3.37], [3.82, 4.27, 5.27], [7.59, 7.42, 8.87], [3.72, 8.51, 7.82], [9.63, 4.45, 2.94], [7.72, 1.02, 1.03], [0.19, 6.86, 8.17], [5.8, 7.13, 0.44], [3.89, 6.97, 5.49], [3.39, 2.75, 0.81], [0.95, 5.62, 1.74], [1.54, 4.76, 6.59], [4.56, 2.84, 3.22], [6.37, 10.48, 4.45], [7.07, 4.95, 9.32], [4.99, 0.95, 1.27], [1.99, 7.63, 3.37], [2.37, 0.39, 2.1], [8.85, 8.43, 6.43], [8.58, 5.74, 7.1], [10.37, 6.4, 5.51], [5.22, 1.47, 6.25], [3.9, 3.45, 8.14], [10.21, 1.23, 7.92], [10.17, 3.97, 8.35]], "Si": [[3.0, 9.72, 8.49], [3.47, 4.82, 9.0], [9.58, 0.58, 3.68], [4.77, 2.53, 1.64], [4.69, 7.12, 1.63], [7.32, 5.99, 8.09]], "Ti": [[5.51, 2.5, 7.84], [8.86, 2.5, 8.01], [7.55, 9.3, 7.72], [2.89, 0.96, 0.49], [8.51, 6.79, 5.27], [6.71, 9.11, 3.34], [8.92, 3.36, 4.36], [7.05, 1.29, 5.54], [6.17, 5.04, 0.44], [9.99, 7.61, 9.87], [9.3, 6.05, 1.96], [0.1, 8.41, 7.22]]}}, "density": {"method": "The volume that VASP's r²SCAN+rVV10 gave after the learned potential's quench.", "known_error": "It was 4% from the measured density (root mean square) in 45 oxide glasses and dense films.", "g_per_cm3": 3.51}, "thermal_conductivity": {"method": "Calculated by the harmonic theory of Allen and Feldman, in r²SCAN+rVV10 without spin, by our plane-wave PAW DFT code. That relaxed the cell's atoms again at its volume, to 0.003 eV/Å, and found its force constants by perturbation theory, at 500 eV and Γ. They were interpolated to 4×4×4 wavevectors, with the long-ranged forces of the Born charges. A mode's diffusivity sums its couplings to the others by the heat flux, and we gave that sum's delta function a Gaussian's standard deviation of 1.4 meV, which is four spacings of the lower half of the modes. The modes have Bose–Einstein statistics, and the structure is frozen at every temperature. Anharmonicity, the long free paths of sound waves, any electrons' heat and a film's interfaces are left out.", "known_error": "It usually reads low, and it failed its check on films. For about 55 bulk oxide glasses at room temperature, it gave a median 0.8 of the measured value, and 0.65 to 1.1 for eight in ten. About a quarter of those were measured as diffusivities, which we multiplied by our own heat capacities. For 19 oxide and nitride films the median was 0.8 too, but that range was 0.5 to 1.6, and it predicted the changes between one laboratory's films no better than assuming none. In–Zn and In–Ga–Zn oxides read 0.45 to 0.75, and no oxide of Hf or Zr could be checked. Other temperatures are nearly unchecked, and the cold values can be much lower still, as Si₃N₄'s was at 100 K.", "at_300_k_w_per_m_k": 1.15, "along_x_y_and_z_at_300_k_w_per_m_k": [1.16, 1.11, 1.19], "by_temperature_w_per_m_k": {"100 K": 0.501, "150 K": 0.743, "200 K": 0.923, "250 K": 1.06, "300 K": 1.15, "400 K": 1.28, "500 K": 1.35, "600 K": 1.4}}, "dielectric_response": {"method": "Perturbation theory in r²SCAN+rVV10 by our DFT code, on a shifted 2×2×2 mesh, with the ions' part from the harmonic modes at Γ. One soft mode can dominate that part in a cell.", "known_error": "These weren't themselves checked against measurements. In 356 oxide cells both constants were a median 2% above those of a method in VASP, whose static constant erred by about 25% against measured oxides. That one was 1.6 to 1.8 times too high for five of nine films with much La or Zr, and only 0.4 to 0.6 of the four highest measured constants, those of Nb₂O₅, SrTa₂O₆, LaLuO₃ and a bismuth borate.", "electronic_dielectric_constant": 3.58, "static_dielectric_constant": 13.8, "mean_born_charges_e": {"Al": 2.99, "La": 4.19, "O": -2.05, "Si": 3.44, "Ti": 4.38}}, "run_times": ["r²SCAN+rVV10 relaxation, perturbation theory with a field and Allen–Feldman sums in our DFT code (99 atoms): 405 s on 16 vCPUs (AMD EPYC)."]}